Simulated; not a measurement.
{"formula": "Ag2InAl", "space_group": "Pmm2", "property": "plasma frequency and Fermi velocity", "method": {"name": "r²SCAN", "program": "The DFT code and BoltzTraP2 26.3.1", "known_error": "In our tests on 28 metals, its plasma frequencies missed the measured ones by 13% in the median and were mostly too high, most of all in the magnets Fe and FeSn, at 1.7 and 2.6 times the measured."}, "notes": ["BoltzTraP2 interpolated the bands from 8124 irreducible k-points. The sums over the Fermi surface are at 300 K, without spin–orbit coupling. The plasma frequency is Drude's, unscreened. All electrons are taken to have one mean free path λ, which isn't calculated. Correlations that make electrons heavier are left out."], "structure": {"cell": {"a": 3.243, "b": 4.015, "c": 5.669}, "sites": [["Ag", "1a", 0, 0, 0], ["Ag", "1d", 0.5, 0.5, 0.2607], ["In", "1a", 0, 0, 0.5049], ["Al", "1d", 0.5, 0.5, 0.784]], "relaxed_in": "r²SCAN", "starting_structure": "a calculated one from the Alexandria database"}, "values": {"plasma_frequency_eV": 7.22, "rms_fermi_velocity_1e5_m_per_s": 11.8, "resistivity_times_mean_free_path_1e-16_ohm_m2": 11.8, "lowest_plasma_frequency_eV": 6.28, "highest_plasma_frequency_eV": 7.67, "resistivity_times_mean_free_path_along_best_axis_1e-16_ohm_m2": 10.6, "resistivity_times_mean_free_path_along_worst_axis_1e-16_ohm_m2": 15.3}, "ground_state": {"method": "r²SCAN", "program": "dft", "energy_above_hull_meV_per_atom": 78, "magnetic_order": "none"}, "notes_on_the_results": {"notes": ["The plasma frequency is 7.67 eV along b, 7.60 along a and 6.28 along c, with a root mean square of 7.22. On their own k-mesh, these sums have 0.26 states per eV and atom at the Fermi level.", "The resistivity times λ is 10.6 × 10⁻¹⁶ Ω m² along b, 10.7 along a and 15.3 along c, with a harmonic mean of 11.8."]}, "run_times": {"this_property": ["r²SCAN single point with band energies, 6 runs (4 atoms, 560 k-points): from 10 s (bands at 176 k-points) to 23 s (bands at 320 k-points) on 4 vCPUs (AMD EPYC), summing to 1.9 min.", "r²SCAN single point with band energies, 7 runs (4 atoms, 560 k-points): from 9 s (bands at 1,144 k-points) to 15 s (bands at 2,031 k-points) on 16 vCPUs (AMD EPYC), summing to 85 s.", "BoltzTraP2, band interpolation and Boltzmann transport, 4 runs (4 atoms): from 10 s (5 bands, 446 irreducible k-points) to 53 s (4 bands, 2,964 irreducible k-points) on 4 vCPUs (Intel Xeon), summing to 88 s.", "BoltzTraP2, band interpolation and Boltzmann transport (4 atoms, 5 bands, 8,124 irreducible k-points): 4.2 min on 32 vCPUs (AMD EPYC).", "Together these used 2.9 vCPU-hours."]}}